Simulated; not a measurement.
{"series": "Wet etching by peracetic acid, as an oxidant, with 3 further water molecules: Si–H, with H or CH₃ on the centre", "what_changes": "the number of CH₃ groups on the centre", "about": "These values are gathered from the members' own records, and the series may have further members that aren't given here. A pair of members is compared in the methods that have both. The methods disagree on it if two put it in opposite orders, each by more than any stated margin, and it's otherwise too close to tell if one is within that margin. Signs are counted likewise. A percentage is null where the mean size is within the margin. Agreement between methods doesn't show that they're right.", "quantities": [{"quantity": "the free-energy barrier at 25 °C, in kJ/mol, as the largest rise from the separate reactants, their complex or an intermediate", "methods_and_checks": ["Each cluster is a free molecule, whose name gives the bond that breaks after a dash, or as atoms 1 and 2 of its SMILES, and one step's rate isn't a film's etch rate. The functionals' values are def2-TZVPD single points by PySCF 2.15.1, in SMD water unless another continuum is named, on B3LYP-D4's structures, which a learned potential proposed, and with B3LYP-D4's vibrations. Any CCSD(T) is Psi4 1.11's DLPNO, with MP2's correction to the basis limit and ωB97M-V's solvation. The separate reactants are the cluster alone, and the etchant with its waters, each at 1 mol/L but for water, which is pure. Every method's barrier is along the path whose top is the lowest found by ωB97M-V, though it may start from a minimum beside that path, and every method's highest free energy is on that same path, which needn't be the lowest by the other methods. These calculations missed their check against measurements. ωB97M-V's barriers are 13 kJ/mol (17%) off on average for molecules in water, and order 49 of 53 clearly different pairs rightly, but its differences are about as far off as the measured ones are large. Against films' etch rates it's 27 kJ/mol (30%) off for Si, Ge and their compounds, and 44 (54%) too low for metals' oxides. It orders only 24 of 35 clear pairs of films rightly, and wrongly makes nitride faster than silica in dilute HF, and Ge slower than Si in H₂O₂.", "In our oxidations by peroxides, ωB97M-V is on average 14 kJ/mol (about 12% of the barrier) above CCSD(T) at 100 highest saddles whose O–O is over 1.7 Å, by up to 49, but on average level with it at 292 shorter ones. So a barrier with a long O–O is probably too high, and its choice between two mechanisms with unlike O–O lengths is unreliable.", "The products' complex is the lowest oxidised form that was found, which may lie further steps beyond the last saddle."], "members": [{"member": "SiH₃–H", "note": "Oxidation in one step.", "ωB97M-V": 136.9, "PBE0-D3(BJ)": 118.4, "r²SCAN-D4": 91.4, "LC-ωPBE-D3(BJ)": 151.7, "CCSD(T)": 135.6, "ωB97M-V in C-PCM": 146.5}, {"member": "SiH₂(CH₃)–H", "note": "Oxidation in several steps.", "ωB97M-V": 141.8, "LC-ωPBE-D3(BJ)": 157.3, "ωB97M-V in C-PCM": 155.4}, {"member": "SiH(CH₃)₂–H", "note": "Oxidation in one step. Its record lists a doubt.", "ωB97M-V": 136.7, "PBE0-D3(BJ)": 106.9, "r²SCAN-D4": 72.8, "LC-ωPBE-D3(BJ)": 156.3, "ωB97M-V in C-PCM": 144.1}, {"member": "Si(CH₃)₃–H", "note": "Oxidation in one step. Its record lists a doubt.", "ωB97M-V": 128.0, "PBE0-D3(BJ)": 99.9, "r²SCAN-D4": 66.8, "LC-ωPBE-D3(BJ)": 146.7, "ωB97M-V in C-PCM": 135.4}]}, {"quantity": "the path's highest free energy above the separate reactants at 25 °C, in kJ/mol", "methods_and_checks": ["Each cluster is a free molecule, whose name gives the bond that breaks after a dash, or as atoms 1 and 2 of its SMILES, and one step's rate isn't a film's etch rate. The functionals' values are def2-TZVPD single points by PySCF 2.15.1, in SMD water unless another continuum is named, on B3LYP-D4's structures, which a learned potential proposed, and with B3LYP-D4's vibrations. Any CCSD(T) is Psi4 1.11's DLPNO, with MP2's correction to the basis limit and ωB97M-V's solvation. The separate reactants are the cluster alone, and the etchant with its waters, each at 1 mol/L but for water, which is pure. Every method's barrier is along the path whose top is the lowest found by ωB97M-V, though it may start from a minimum beside that path, and every method's highest free energy is on that same path, which needn't be the lowest by the other methods. These calculations missed their check against measurements. ωB97M-V's barriers are 13 kJ/mol (17%) off on average for molecules in water, and order 49 of 53 clearly different pairs rightly, but its differences are about as far off as the measured ones are large. Against films' etch rates it's 27 kJ/mol (30%) off for Si, Ge and their compounds, and 44 (54%) too low for metals' oxides. It orders only 24 of 35 clear pairs of films rightly, and wrongly makes nitride faster than silica in dilute HF, and Ge slower than Si in H₂O₂.", "In our oxidations by peroxides, ωB97M-V is on average 14 kJ/mol (about 12% of the barrier) above CCSD(T) at 100 highest saddles whose O–O is over 1.7 Å, by up to 49, but on average level with it at 292 shorter ones. So a barrier with a long O–O is probably too high, and its choice between two mechanisms with unlike O–O lengths is unreliable.", "The products' complex is the lowest oxidised form that was found, which may lie further steps beyond the last saddle."], "members": [{"member": "SiH₃–H", "ωB97M-V": 136.9, "PBE0-D3(BJ)": 118.4, "r²SCAN-D4": 91.4, "LC-ωPBE-D3(BJ)": 151.7, "CCSD(T)": 135.6, "ωB97M-V in C-PCM": 146.5}, {"member": "SiH₂(CH₃)–H", "ωB97M-V": 141.8, "LC-ωPBE-D3(BJ)": 157.3, "ωB97M-V in C-PCM": 155.4}, {"member": "SiH(CH₃)₂–H", "ωB97M-V": 136.7, "PBE0-D3(BJ)": 106.9, "r²SCAN-D4": 72.8, "LC-ωPBE-D3(BJ)": 156.3, "ωB97M-V in C-PCM": 144.1}, {"member": "Si(CH₃)₃–H", "ωB97M-V": 128.0, "PBE0-D3(BJ)": 99.9, "r²SCAN-D4": 66.8, "LC-ωPBE-D3(BJ)": 146.7, "ωB97M-V in C-PCM": 135.4}]}, {"quantity": "the free energy of the whole reaction with the neutral reagent, between separate molecules with no explicit water at 25 °C, in kJ/mol", "methods_and_checks": ["Each cluster is a free molecule, whose name gives the bond that breaks after a dash, or as atoms 1 and 2 of its SMILES, and one step's rate isn't a film's etch rate. The functionals' values are def2-TZVPD single points by PySCF 2.15.1, in SMD water unless another continuum is named, on B3LYP-D4's structures, which a learned potential proposed, and with B3LYP-D4's vibrations. Any CCSD(T) is Psi4 1.11's DLPNO, with MP2's correction to the basis limit and ωB97M-V's solvation. The separate reactants are the cluster alone, and the etchant with its waters, each at 1 mol/L but for water, which is pure.", "Against eight measured equilibria, ωB97M-V's net reactions are 28 kJ/mol (109%) too favourable for the four in which HF replaces a borate's OH, and 6 (47%) off on average for the rest."], "members": [{"member": "SiH₃–H", "ωB97M-V": -416.0, "PBE0-D3(BJ)": -407.2, "r²SCAN-D4": -402.0, "LC-ωPBE-D3(BJ)": -417.4, "CCSD(T)": -425.6, "ωB97M-V in C-PCM": -411.5}, {"member": "SiH₂(CH₃)–H", "ωB97M-V": -426.7, "PBE0-D3(BJ)": -417.5, "r²SCAN-D4": -413.1, "LC-ωPBE-D3(BJ)": -427.9, "CCSD(T)": -435.5, "ωB97M-V in C-PCM": -422.0}, {"member": "SiH(CH₃)₂–H", "ωB97M-V": -434.2, "PBE0-D3(BJ)": -424.6, "r²SCAN-D4": -420.7, "LC-ωPBE-D3(BJ)": -435.3, "CCSD(T)": -442.4, "ωB97M-V in C-PCM": -429.1}, {"member": "Si(CH₃)₃–H", "ωB97M-V": -439.3, "PBE0-D3(BJ)": -429.4, "r²SCAN-D4": -425.7, "LC-ωPBE-D3(BJ)": -440.6, "CCSD(T)": -447.2, "ωB97M-V in C-PCM": -434.0}], "agreement": {"margin": 4.0, "all methods": {"on_each_member's_sign": {"agree": 4, "disagree": 0}, "on_each_pair's_order": {"agree": 6, "disagree": 0}}, "PBE0-D3(BJ) against ωB97M-V": {"on_each_member's_sign": {"agree": 4, "disagree": 0}, "on_each_pair's_order": {"agree": 6, "disagree": 0}, "mean_difference": 9.38, "mean_absolute_difference_as_percent_of_the_mean_size": 2.2, "mean_absolute_difference_in_changes_between_members_as_percent_of_their_mean_size": 4.8}, "r²SCAN-D4 against ωB97M-V": {"on_each_member's_sign": {"agree": 4, "disagree": 0}, "on_each_pair's_order": {"agree": 6, "disagree": 0}, "mean_difference": 13.7, "mean_absolute_difference_as_percent_of_the_mean_size": 3.2, "mean_absolute_difference_in_changes_between_members_as_percent_of_their_mean_size": 1.9}, "LC-ωPBE-D3(BJ) against ωB97M-V": {"on_each_member's_sign": {"agree": 4, "disagree": 0}, "on_each_pair's_order": {"agree": 6, "disagree": 0}, "mean_difference": -1.25, "mean_absolute_difference_as_percent_of_the_mean_size": 0.3, "mean_absolute_difference_in_changes_between_members_as_percent_of_their_mean_size": 1.3}, "CCSD(T) against ωB97M-V": {"on_each_member's_sign": {"agree": 4, "disagree": 0}, "on_each_pair's_order": {"agree": 6, "disagree": 0}, "mean_difference": -8.62, "mean_absolute_difference_as_percent_of_the_mean_size": 2.0, "mean_absolute_difference_in_changes_between_members_as_percent_of_their_mean_size": 7.4}, "ωB97M-V in C-PCM against ωB97M-V": {"on_each_member's_sign": {"agree": 4, "disagree": 0}, "on_each_pair's_order": {"agree": 6, "disagree": 0}, "mean_difference": 4.9, "mean_absolute_difference_as_percent_of_the_mean_size": 1.1, "mean_absolute_difference_in_changes_between_members_as_percent_of_their_mean_size": 3.6}}}]}